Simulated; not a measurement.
{"series": "Wet etching by H₂O₂, as an oxidant, with no further water molecules: Si–SiH₃, with H or SiH₃ on the centre", "what_changes": "the number of SiH₃ groups on the centre", "about": "These values are gathered from the members' own records, and the series may have further members that aren't given here. A pair of members is compared in the methods that have both. The methods disagree on it if two put it in opposite orders, each by more than any stated margin, and it's otherwise too close to tell if one is within that margin. Signs are counted likewise. A percentage is null where the mean size is within the margin. Agreement between methods doesn't show that they're right.", "quantities": [{"quantity": "the free-energy barrier at 25 °C, in kJ/mol, as the largest rise from the separate reactants, their complex or an intermediate", "methods_and_checks": ["Each cluster is a free molecule, whose name gives the bond that breaks after a dash, or as atoms 1 and 2 of its SMILES, and one step's rate isn't a film's etch rate. The functionals' values are def2-TZVPD single points by PySCF 2.15.1, in SMD water unless another continuum is named, on B3LYP-D4's structures, which a learned potential proposed, and with B3LYP-D4's vibrations. Any CCSD(T) is Psi4 1.11's DLPNO, with MP2's correction to the basis limit and ωB97M-V's solvation. The separate reactants are the cluster alone, and the etchant with its waters, each at 1 mol/L but for water, which is pure. Every method's barrier is along the path whose top is the lowest found by ωB97M-V, though it may start from a minimum beside that path, and every method's highest free energy is on that same path, which needn't be the lowest by the other methods. These calculations missed their check against measurements. ωB97M-V's barriers are 13 kJ/mol (17%) off on average for molecules in water, and order 49 of 53 clearly different pairs rightly, but its differences are about as far off as the measured ones are large. Against films' etch rates it's 27 kJ/mol (30%) off for Si, Ge and their compounds, and 44 (54%) too low for metals' oxides. It orders only 24 of 35 clear pairs of films rightly, and wrongly makes nitride faster than silica in dilute HF, and Ge slower than Si in H₂O₂.", "In our oxidations by peroxides, ωB97M-V is on average 14 kJ/mol (about 12% of the barrier) above CCSD(T) at 100 highest saddles whose O–O is over 1.7 Å, by up to 49, but on average level with it at 292 shorter ones. So a barrier with a long O–O is probably too high, and its choice between two mechanisms with unlike O–O lengths is unreliable.", "The products' complex is the lowest oxidised form that was found, which may lie further steps beyond the last saddle."], "members": [{"member": "SiH₃–SiH₃", "note": "Oxidation in one step. Its record lists a doubt.", "ωB97M-V": 159.9, "LC-ωPBE-D3(BJ)": 175.0, "ωB97M-V in C-PCM": 170.6}, {"member": "SiH₂(SiH₃)–SiH₃", "note": "Oxidation in one step. Its record lists a doubt.", "ωB97M-V": 158.2, "LC-ωPBE-D3(BJ)": 172.1, "ωB97M-V in C-PCM": 169.2}, {"member": "SiH(SiH₃)₂–SiH₃", "note": "Oxidation in one step. Its record lists a doubt.", "ωB97M-V": 159.4, "LC-ωPBE-D3(BJ)": 176.1, "ωB97M-V in C-PCM": 169.1}]}, {"quantity": "the path's highest free energy above the separate reactants at 25 °C, in kJ/mol", "methods_and_checks": ["Each cluster is a free molecule, whose name gives the bond that breaks after a dash, or as atoms 1 and 2 of its SMILES, and one step's rate isn't a film's etch rate. The functionals' values are def2-TZVPD single points by PySCF 2.15.1, in SMD water unless another continuum is named, on B3LYP-D4's structures, which a learned potential proposed, and with B3LYP-D4's vibrations. Any CCSD(T) is Psi4 1.11's DLPNO, with MP2's correction to the basis limit and ωB97M-V's solvation. The separate reactants are the cluster alone, and the etchant with its waters, each at 1 mol/L but for water, which is pure. Every method's barrier is along the path whose top is the lowest found by ωB97M-V, though it may start from a minimum beside that path, and every method's highest free energy is on that same path, which needn't be the lowest by the other methods. These calculations missed their check against measurements. ωB97M-V's barriers are 13 kJ/mol (17%) off on average for molecules in water, and order 49 of 53 clearly different pairs rightly, but its differences are about as far off as the measured ones are large. Against films' etch rates it's 27 kJ/mol (30%) off for Si, Ge and their compounds, and 44 (54%) too low for metals' oxides. It orders only 24 of 35 clear pairs of films rightly, and wrongly makes nitride faster than silica in dilute HF, and Ge slower than Si in H₂O₂.", "In our oxidations by peroxides, ωB97M-V is on average 14 kJ/mol (about 12% of the barrier) above CCSD(T) at 100 highest saddles whose O–O is over 1.7 Å, by up to 49, but on average level with it at 292 shorter ones. So a barrier with a long O–O is probably too high, and its choice between two mechanisms with unlike O–O lengths is unreliable.", "The products' complex is the lowest oxidised form that was found, which may lie further steps beyond the last saddle."], "members": [{"member": "SiH₃–SiH₃", "ωB97M-V": 159.9, "LC-ωPBE-D3(BJ)": 175.0, "ωB97M-V in C-PCM": 170.6}, {"member": "SiH₂(SiH₃)–SiH₃", "ωB97M-V": 158.2, "LC-ωPBE-D3(BJ)": 172.1, "ωB97M-V in C-PCM": 169.2}, {"member": "SiH(SiH₃)₂–SiH₃", "ωB97M-V": 159.4, "LC-ωPBE-D3(BJ)": 176.1, "ωB97M-V in C-PCM": 169.1}]}, {"quantity": "the free energy of the whole reaction with the neutral reagent, between separate molecules with no explicit water at 25 °C, in kJ/mol", "methods_and_checks": ["Each cluster is a free molecule, whose name gives the bond that breaks after a dash, or as atoms 1 and 2 of its SMILES, and one step's rate isn't a film's etch rate. The functionals' values are def2-TZVPD single points by PySCF 2.15.1, in SMD water unless another continuum is named, on B3LYP-D4's structures, which a learned potential proposed, and with B3LYP-D4's vibrations. Any CCSD(T) is Psi4 1.11's DLPNO, with MP2's correction to the basis limit and ωB97M-V's solvation. The separate reactants are the cluster alone, and the etchant with its waters, each at 1 mol/L but for water, which is pure.", "Against eight measured equilibria, ωB97M-V's net reactions are 28 kJ/mol (109%) too favourable for the four in which HF replaces a borate's OH, and 6 (47%) off on average for the rest."], "members": [{"member": "SiH₃–SiH₃", "ωB97M-V": -502.7, "PBE0-D3(BJ)": -475.6, "r²SCAN-D4": -489.2, "LC-ωPBE-D3(BJ)": -490.9, "CCSD(T)": -512.1, "ωB97M-V in C-PCM": -504.9}, {"member": "SiH₂(SiH₃)–SiH₃", "ωB97M-V": -490.0, "PBE0-D3(BJ)": -463.2, "r²SCAN-D4": -476.5, "LC-ωPBE-D3(BJ)": -479.0, "CCSD(T)": -498.5, "ωB97M-V in C-PCM": -492.0}, {"member": "SiH(SiH₃)₂–SiH₃", "ωB97M-V": -477.9, "PBE0-D3(BJ)": -451.6, "r²SCAN-D4": -464.6, "LC-ωPBE-D3(BJ)": -467.2, "CCSD(T)": -485.8, "ωB97M-V in C-PCM": -480.0}], "agreement": {"margin": 4.0, "all methods": {"on_each_member's_sign": {"agree": 3, "disagree": 0}, "on_each_pair's_order": {"agree": 3, "disagree": 0}}, "PBE0-D3(BJ) against ωB97M-V": {"on_each_member's_sign": {"agree": 3, "disagree": 0}, "on_each_pair's_order": {"agree": 3, "disagree": 0}, "mean_difference": 26.7, "mean_absolute_difference_as_percent_of_the_mean_size": 5.5, "mean_absolute_difference_in_changes_between_members_as_percent_of_their_mean_size": 3.2}, "r²SCAN-D4 against ωB97M-V": {"on_each_member's_sign": {"agree": 3, "disagree": 0}, "on_each_pair's_order": {"agree": 3, "disagree": 0}, "mean_difference": 13.4, "mean_absolute_difference_as_percent_of_the_mean_size": 2.7, "mean_absolute_difference_in_changes_between_members_as_percent_of_their_mean_size": 0.8}, "LC-ωPBE-D3(BJ) against ωB97M-V": {"on_each_member's_sign": {"agree": 3, "disagree": 0}, "on_each_pair's_order": {"agree": 3, "disagree": 0}, "mean_difference": 11.2, "mean_absolute_difference_as_percent_of_the_mean_size": 2.3, "mean_absolute_difference_in_changes_between_members_as_percent_of_their_mean_size": 4.4}, "CCSD(T) against ωB97M-V": {"on_each_member's_sign": {"agree": 3, "disagree": 0}, "on_each_pair's_order": {"agree": 3, "disagree": 0}, "mean_difference": -8.6, "mean_absolute_difference_as_percent_of_the_mean_size": 1.8, "mean_absolute_difference_in_changes_between_members_as_percent_of_their_mean_size": 6.0}, "ωB97M-V in C-PCM against ωB97M-V": {"on_each_member's_sign": {"agree": 3, "disagree": 0}, "on_each_pair's_order": {"agree": 3, "disagree": 0}, "mean_difference": -2.1, "mean_absolute_difference_as_percent_of_the_mean_size": 0.4, "mean_absolute_difference_in_changes_between_members_as_percent_of_their_mean_size": 0.8}}}]}